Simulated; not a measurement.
{"material": "amorphous Ba₀.₇Zr₀.₃O₁.₃ on Si", "family": "amorphous insulators on silicon, germanium and other cubic channels", "design": {"channel": "Si", "host": "Ba", "guest": "Zr", "share": 0.3, "nitrogen": 0}, "what": "one periodic stack of amorphous Ba₀.₇Zr₀.₃O₁.₃ and Si(001), with two interfaces", "formula": "Ba31Zr13O73Si88", "method": "A stack is periodic, with two abrupt interfaces on Si(001), and has no native oxide, interlayer, hydrogen or fixed charge. The insulator has just enough extra anions to take the electrons of the faces' cut bonds. The insulator was melted and quenched between the faces by the learned potential PET-MAD, with every mass set to 25 u, under restraints that keep the channel whole, its back bonds free of anions, the anions apart and the film unpolarised. Then r²SCAN relaxed it for up to about eight steps at one k-point, with the channel's inner planes held, and lined up the two sides by the potentials at their atoms. The insulator's edges are medians over 6 cells of the glass alone, which PET-MAD quenched and r²SCAN relaxed. They are from PBE0 with 1/ε∞ of exact exchange, in one snapshot of PET-MAD's zero-point and 300 K vibrations. The channel's edges are HSE06's at r²SCAN's lattice, with the valence edge raised as spin–orbit coupling raises r²SCAN's. The code is our DFT code, but for the channel's lattice and spin–orbit shift and the glass's ε∞, which are VASP's.", "check_against_measurements": {"summary": "This method failed its check, against internal photoemission from one group on 12 channels and photoemission from seven groups on silicon. Between channels, a change in the insulator's conduction edge over the channel's valence edge was 0.68 eV off (root mean square), where 0.5 was allowed and predicting no change gives 0.70. A change of insulator was 0.69 eV off for electrons, against 0.64, and 0.87 for holes, against 0.92. Without silica, both were about twice as far off as predicting no change. Against internal photoemission, the conduction edges of insulators other than silica lay 0.5 eV too low on silicon, on average, and 0.5 eV too high on germanium. Barriers for holes were 0.7 eV too high on average, and Al₂O₃'s and HfO₂'s on silicon 0.9 to 2.3 eV too high. Nine of the alloy channels weren't compared, SiGe among them. The channel's gap, which the barrier for electrons subtracts, is unchecked, as are the density, the permittivity and the bonds.", "properties": {}}, "caveats": ["The potential feels no long-range field, and it sets where the ions near the interface end up, and so the interface's dipole. Melting eight pairs again in r²SCAN moved their mean barriers by up to 0.7 eV, and the standard errors leave that out.", "A stack has a gap if r²SCAN gives it over 0.3 eV at its one k-point. The others are averaged in, and the mean is unsound if they are the majority.", "By our own rule, a cell is partly crystallised if its cations' strongest Bragg peak is over half a perfect crystal's. Glassy ones have 0.15 to 0.4 of it, and some lie between.", "The hybrid's gaps of these glasses can miss those of real films by about 2 eV either way. Silica's is 9.9 eV against a measured 8.9 (Afanas'ev and Stesmans, 2000)."], "this_stack": {"electron_barrier_ev": 1.25, "hole_barrier_ev": 2.518, "r2scan_gap_at_one_k_point_ev": 1.071}, "mean_of_all_stacks": {"electron_barrier_ev": 1.215, "hole_barrier_ev": 2.553, "percent_with_a_gap": 90.0}, "partly_crystallised": false, "strongest_bragg_peak_of_the_cations": 0.293, "mean_atom_of_the_channel_faces": {"bonds_to_insulator_anions": 2.0, "bonds_to_insulator_cations": 0.0, "bonds_along_the_face": 0.0, "share_with_under_four_bonds": 0.0}, "largest_force_left_ev_angstrom": 0.088, "quench_ps": 13.8, "structure_from_learned_potential": {"lattice_angstrom": [[10.88, 0.0, 0.0], [0.0, 10.88, 0.0], [0.0, 0.0, 35.853]], "sites_fractional": [["Si", 0.9714, 0.9882, 0.3782], ["Si", 0.2659, 0.2742, 0.3797], ["Si", 0.0269, 0.5197, 0.3786], ["Si", 0.2235, 0.7353, 0.3835], ["Si", 0.5211, 0.0262, 0.3848], ["Si", 0.7335, 0.2267, 0.3795], ["Si", 0.4781, 0.4739, 0.3848], ["Si", 0.7686, 0.7768, 0.3781], ["Si", 0.1303, 0.38, 0.3397], ["Si", 0.3761, 0.126, 0.3447], ["Si", 0.1229, 0.8776, 0.3437], ["Si", 0.3741, 0.6261, 0.346], ["Si", 0.623, 0.3753, 0.3444], ["Si", 0.8693, 0.1251, 0.3388], ["Si", 0.6218, 0.883, 0.3426], ["Si", 0.8759, 0.6265, 0.3429], ["Si", 0.0012, 0.2517, 0.3035], ["Si", 0.2508, 0.0012, 0.3055], ["Si", 0.0008, 0.7514, 0.3041], ["Si", 0.2556, 0.5055, 0.3033], ["Si", 0.4997, 0.2501, 0.3047], ["Si", 0.7467, 0.9986, 0.3021], ["Si", 0.4989, 0.7498, 0.3057], ["Si", 0.749, 0.4999, 0.3053], ["Si", 0.125, 0.125, 0.2655], ["Si", 0.375, 0.375, 0.2655], ["Si", 0.125, 0.625, 0.2655], ["Si", 0.375, 0.875, 0.2655], ["Si", 0.625, 0.125, 0.2655], ["Si", 0.875, 0.375, 0.2655], ["Si", 0.625, 0.625, 0.2655], ["Si", 0.875, 0.875, 0.2655], ["Si", 0.0, 0.0, 0.2276], ["Si", 0.25, 0.25, 0.2276], ["Si", 0.0, 0.5, 0.2276], ["Si", 0.25, 0.75, 0.2276], ["Si", 0.5, 0.0, 0.2276], ["Si", 0.75, 0.25, 0.2276], ["Si", 0.5, 0.5, 0.2276], ["Si", 0.75, 0.75, 0.2276], ["Si", 0.125, 0.375, 0.1897], ["Si", 0.375, 0.125, 0.1897], ["Si", 0.125, 0.875, 0.1897], ["Si", 0.375, 0.625, 0.1897], ["Si", 0.625, 0.375, 0.1897], ["Si", 0.875, 0.125, 0.1897], ["Si", 0.625, 0.875, 0.1897], ["Si", 0.875, 0.625, 0.1897], ["Si", 0.0, 0.25, 0.1517], ["Si", 0.25, 0.0, 0.1517], ["Si", 0.0, 0.75, 0.1517], ["Si", 0.25, 0.5, 0.1517], ["Si", 0.5, 0.25, 0.1517], ["Si", 0.75, 0.0, 0.1517], ["Si", 0.5, 0.75, 0.1517], ["Si", 0.75, 0.5, 0.1517], ["Si", 0.125, 0.125, 0.1138], ["Si", 0.375, 0.375, 0.1138], ["Si", 0.125, 0.625, 0.1138], ["Si", 0.375, 0.875, 0.1138], ["Si", 0.625, 0.125, 0.1138], ["Si", 0.875, 0.375, 0.1138], ["Si", 0.625, 0.625, 0.1138], ["Si", 0.875, 0.875, 0.1138], ["Si", 0.0024, 0.001, 0.0735], ["Si", 0.2504, 0.2496, 0.0745], ["Si", 0.0054, 0.4965, 0.0776], ["Si", 0.2489, 0.7534, 0.0749], ["Si", 0.4931, 0.0052, 0.0772], ["Si", 0.7521, 0.2501, 0.0749], ["Si", 0.4998, 0.501, 0.0745], ["Si", 0.7493, 0.7508, 0.0778], ["Si", 0.1341, 0.3835, 0.0371], ["Si", 0.3716, 0.1229, 0.0353], ["Si", 0.1254, 0.8755, 0.0338], ["Si", 0.3808, 0.6347, 0.037], ["Si", 0.6282, 0.3775, 0.0365], ["Si", 0.8814, 0.1298, 0.0348], ["Si", 0.6216, 0.8787, 0.0433], ["Si", 0.8815, 0.6275, 0.0434], ["Si", 0.9863, 0.2887, 0.9988], ["Si", 0.2726, 0.9742, 0.9945], ["Si", 0.0123, 0.7231, 0.001], ["Si", 0.2404, 0.533, 0.9989], ["Si", 0.525, 0.2249, 0.0004], ["Si", 0.7293, 0.0074, 0.0046], ["Si", 0.4943, 0.7785, 0.0008], ["Si", 0.7761, 0.5, 0.0035], ["Ba", 0.405, 0.3516, 0.8367], ["O", 0.801, 0.9758, 0.5458], ["O", 0.5965, 0.4461, 0.8748], ["O", 0.7104, 0.7308, 0.4168], ["Ba", 0.9197, 0.2414, 0.6376], ["Ba", 0.7191, 0.1651, 0.8295], ["O", 0.8836, 0.388, 0.8678], ["O", 0.6313, 0.1171, 0.9909], ["Zr", 0.0033, 0.5616, 0.7112], ["O", 0.5302, 0.5184, 0.4246], ["O", 0.9601, 0.7679, 0.8266], ["O", 0.9573, 0.6704, 0.6681], ["O", 0.3726, 0.748, 0.7484], ["O", 0.9907, 0.7785, 0.5871], ["Ba", 0.476, 0.8886, 0.8004], ["O", 0.2012, 0.4279, 0.8759], ["O", 0.0019, 0.0611, 0.417], ["O", 0.1939, 0.1046, 0.6631], ["O", 0.9044, 0.2032, 0.7825], ["Ba", 0.4903, 0.7498, 0.4417], ["O", 0.3103, 0.1399, 0.509], ["O", 0.7583, 0.9333, 0.818], ["O", 0.5416, 0.9065, 0.6668], ["O", 0.7964, 0.2774, 0.7071], ["Zr", 0.8437, 0.3575, 0.7553], ["O", 0.2654, 0.2685, 0.7737], ["O", 0.7867, 0.6859, 0.4936], ["Ba", 0.5872, 0.3629, 0.6766], ["O", 0.4753, 0.9745, 0.424], ["Ba", 0.035, 0.9096, 0.6523], ["Ba", 0.208, 0.007, 0.4615], ["O", 0.7294, 0.4036, 0.7988], ["O", 0.1015, 0.4472, 0.6813], ["O", 0.108, 0.6834, 0.7401], ["Zr", 0.363, 0.0335, 0.6676], ["O", 0.8662, 0.8569, 0.9015], ["Zr", 0.4739, 0.777, 0.7015], ["Ba", 0.2877, 0.4998, 0.7425], ["O", 0.8736, 0.8799, 0.3919], ["O", 0.7578, 0.9267, 0.9675], ["O", 0.3875, 0.8783, 0.9862], ["O", 0.7351, 0.1349, 0.8999], ["O", 0.6203, 0.8137, 0.7372], ["Zr", 0.6202, 0.3865, 0.5737], ["Ba", 0.7292, 0.6807, 0.6547], ["Ba", 0.9353, 0.0516, 0.9287], ["O", 0.2269, 0.0148, 0.9525], ["O", 0.9853, 0.4457, 0.4159], ["Ba", 0.4459, 0.6371, 0.9067], ["O", 0.3101, 0.0337, 0.7342], ["O", 0.1216, 0.6271, 0.3923], ["O", 0.3731, 0.3686, 0.3958], ["O", 0.6962, 0.2545, 0.6054], ["O", 0.0429, 0.9447, 0.735], ["O", 0.3793, 0.1028, 0.885], ["Ba", 0.8522, 0.7715, 0.7614], ["O", 0.8253, 0.0103, 0.6533], ["Ba", 0.2669, 0.1824, 0.5765], ["Ba", 0.1034, 0.5657, 0.6172], ["Ba", 0.2666, 0.2817, 0.9322], ["O", 0.876, 0.3913, 0.9895], ["Zr", 0.76, 0.745, 0.9364], ["O", 0.4134, 0.068, 0.6163], ["O", 0.4842, 0.1548, 0.6951], ["Zr", 0.4166, 0.1894, 0.75], ["O", 0.6366, 0.7888, 0.8935], ["O", 0.3741, 0.5489, 0.8079], ["O", 0.0332, 0.0793, 0.5845], ["O", 0.5177, 0.1219, 0.7902], ["O", 0.2959, 0.8525, 0.6834], ["Ba", 0.0193, 0.9918, 0.8101], ["Ba", 0.7654, 0.5157, 0.4487], ["O", 0.3061, 0.8186, 0.8804], ["Zr", 0.9728, 0.9334, 0.5563], ["Ba", 0.8416, 0.6103, 0.553], ["Ba", 0.7017, 0.0362, 0.7095], ["O", 0.8188, 0.543, 0.7278], ["O", 0.8161, 0.6212, 0.8922], ["Ba", 0.1036, 0.1844, 0.7242], ["O", 0.6644, 0.5385, 0.6025], ["O", 0.7166, 0.6585, 0.8198], ["Ba", 0.7011, 0.3323, 0.9304], ["O", 0.1905, 0.2319, 0.4168], ["O", 0.1054, 0.0647, 0.8735], ["Zr", 0.2517, 0.9855, 0.8944], ["O", 0.486, 0.267, 0.9593], ["O", 0.1199, 0.6218, 0.9899], ["O", 0.9394, 0.7409, 0.9626], ["O", 0.0164, 0.4243, 0.758], ["Ba", 0.5804, 0.5708, 0.7663], ["O", 0.8094, 0.2681, 0.4165], ["O", 0.7421, 0.5668, 0.9647], ["Ba", 0.4319, 0.2946, 0.4873], ["Ba", 0.5668, 0.0028, 0.9214], ["Zr", 0.2101, 0.8617, 0.7399], ["Ba", 0.905, 0.2462, 0.5393], ["Ba", 0.6441, 0.0205, 0.6035], ["O", 0.2938, 0.4986, 0.9586], ["Ba", 0.0159, 0.5167, 0.9195], ["O", 0.0041, 0.2565, 0.478], ["O", 0.989, 0.4051, 0.5868], ["O", 0.0394, 0.2606, 0.9578], ["Zr", 0.7969, 0.7959, 0.8534], ["Zr", 0.75, 0.5003, 0.8503], ["O", 0.6282, 0.1297, 0.3944], ["Ba", 0.0719, 0.3178, 0.8278], ["O", 0.2232, 0.8841, 0.7953], ["O", 0.5672, 0.7419, 0.9633], ["O", 0.4498, 0.3497, 0.5586], ["O", 0.0342, 0.9235, 0.505], ["Ba", 0.189, 0.68, 0.8287], ["O", 0.7192, 0.3981, 0.5279], ["O", 0.5212, 0.6073, 0.6885], ["Ba", 0.8254, 0.8924, 0.4706], ["O", 0.4855, 0.362, 0.7406], ["O", 0.2717, 0.7899, 0.4221], ["Zr", 1.0, 0.256, 0.4269]]}, "structure_after_r2scan": {"lattice_angstrom": [[10.88, 0.0, 0.0], [0.0, 10.88, 0.0], [0.0, 0.0, 35.853]], "sites_fractional": [["Si", 0.9698, 0.9843, 0.3771], ["Si", 0.2635, 0.2711, 0.3779], ["Si", 0.0254, 0.516, 0.3773], ["Si", 0.2222, 0.7307, 0.3824], ["Si", 0.5185, 0.0225, 0.3826], ["Si", 0.7312, 0.223, 0.3786], ["Si", 0.4755, 0.4702, 0.3835], ["Si", 0.7667, 0.7723, 0.3762], ["Si", 0.1297, 0.3788, 0.3385], ["Si", 0.3744, 0.1238, 0.3435], ["Si", 0.1231, 0.8757, 0.3434], ["Si", 0.3732, 0.6236, 0.3455], ["Si", 0.6224, 0.3735, 0.344], ["Si", 0.869, 0.1235, 0.3383], ["Si", 0.6208, 0.8806, 0.3415], ["Si", 0.8751, 0.6231, 0.3419], ["Si", 0.0003, 0.2506, 0.3031], ["Si", 0.2497, 0.9994, 0.3047], ["Si", 0.0001, 0.7502, 0.3038], ["Si", 0.2553, 0.5048, 0.3027], ["Si", 0.499, 0.2489, 0.3043], ["Si", 0.7458, 0.9974, 0.3017], ["Si", 0.4977, 0.7481, 0.3051], ["Si", 0.7479, 0.4981, 0.3046], ["Si", 0.125, 0.125, 0.2655], ["Si", 0.375, 0.375, 0.2655], ["Si", 0.125, 0.625, 0.2655], ["Si", 0.375, 0.875, 0.2655], ["Si", 0.625, 0.125, 0.2655], ["Si", 0.875, 0.375, 0.2655], ["Si", 0.625, 0.625, 0.2655], ["Si", 0.875, 0.875, 0.2655], ["Si", 0.0, 0.0, 0.2276], ["Si", 0.25, 0.25, 0.2276], ["Si", 0.0, 0.5, 0.2276], ["Si", 0.25, 0.75, 0.2276], ["Si", 0.5, 0.0, 0.2276], ["Si", 0.75, 0.25, 0.2276], ["Si", 0.5, 0.5, 0.2276], ["Si", 0.75, 0.75, 0.2276], ["Si", 0.125, 0.375, 0.1897], ["Si", 0.375, 0.125, 0.1897], ["Si", 0.125, 0.875, 0.1897], ["Si", 0.375, 0.625, 0.1897], ["Si", 0.625, 0.375, 0.1897], ["Si", 0.875, 0.125, 0.1897], ["Si", 0.625, 0.875, 0.1897], ["Si", 0.875, 0.625, 0.1897], ["Si", 0.0, 0.25, 0.1517], ["Si", 0.25, 0.0, 0.1517], ["Si", 0.0, 0.75, 0.1517], ["Si", 0.25, 0.5, 0.1517], ["Si", 0.5, 0.25, 0.1517], ["Si", 0.75, 0.0, 0.1517], ["Si", 0.5, 0.75, 0.1517], ["Si", 0.75, 0.5, 0.1517], ["Si", 0.125, 0.125, 0.1138], ["Si", 0.375, 0.375, 0.1138], ["Si", 0.125, 0.625, 0.1138], ["Si", 0.375, 0.875, 0.1138], ["Si", 0.625, 0.125, 0.1138], ["Si", 0.875, 0.375, 0.1138], ["Si", 0.625, 0.625, 0.1138], ["Si", 0.875, 0.875, 0.1138], ["Si", 0.0026, 0.9999, 0.0736], ["Si", 0.2502, 0.2491, 0.0743], ["Si", 0.0054, 0.496, 0.0772], ["Si", 0.2497, 0.7519, 0.0749], ["Si", 0.494, 0.0037, 0.0771], ["Si", 0.752, 0.2491, 0.0747], ["Si", 0.5005, 0.4994, 0.0745], ["Si", 0.7502, 0.7497, 0.0777], ["Si", 0.1323, 0.3806, 0.0363], ["Si", 0.3709, 0.1209, 0.0352], ["Si", 0.1242, 0.8725, 0.0337], ["Si", 0.38, 0.6313, 0.0368], ["Si", 0.6268, 0.3749, 0.0359], ["Si", 0.8798, 0.1263, 0.0347], ["Si", 0.6215, 0.8755, 0.0432], ["Si", 0.8801, 0.6258, 0.0427], ["Si", 0.9838, 0.2831, 0.9986], ["Si", 0.2728, 0.9711, 0.995], ["Si", 0.0118, 0.7195, 0.0002], ["Si", 0.239, 0.5304, 0.9984], ["Si", 0.5242, 0.2209, 1.0], ["Si", 0.7282, 0.0038, 0.0041], ["Si", 0.4934, 0.7758, 0.0009], ["Si", 0.7755, 0.496, 0.0032], ["Ba", 0.3998, 0.3292, 0.8376], ["O", 0.7966, 0.9788, 0.5424], ["O", 0.5907, 0.4303, 0.8745], ["O", 0.7078, 0.7249, 0.4146], ["Ba", 0.9297, 0.237, 0.6358], ["Ba", 0.7159, 0.1476, 0.8292], ["O", 0.8792, 0.376, 0.8679], ["O", 0.6306, 0.1133, 0.99], ["Zr", 0.985, 0.5403, 0.7077], ["O", 0.5267, 0.5134, 0.4238], ["O", 0.9524, 0.7433, 0.825], ["O", 0.936, 0.6551, 0.6665], ["O", 0.364, 0.7162, 0.7448], ["O", 0.97, 0.7668, 0.5859], ["Ba", 0.4651, 0.8785, 0.7962], ["O", 0.1927, 0.4138, 0.8769], ["O", 0.9987, 0.054, 0.4165], ["O", 0.1866, 0.0881, 0.664], ["O", 0.9036, 0.1848, 0.7833], ["Ba", 0.4889, 0.7457, 0.4406], ["O", 0.3265, 0.1222, 0.5047], ["O", 0.7576, 0.9167, 0.8165], ["O", 0.5363, 0.8932, 0.6651], ["O", 0.7905, 0.2589, 0.7083], ["Zr", 0.8411, 0.3395, 0.756], ["O", 0.2599, 0.2422, 0.7734], ["O", 0.7859, 0.6769, 0.4909], ["Ba", 0.5907, 0.3584, 0.6766], ["O", 0.4697, 0.9702, 0.4216], ["Ba", 0.0269, 0.8944, 0.6526], ["Ba", 0.2093, 0.9987, 0.4584], ["O", 0.7247, 0.386, 0.7991], ["O", 0.065, 0.4212, 0.674], ["O", 0.0988, 0.6628, 0.7333], ["Zr", 0.3562, 0.0161, 0.6665], ["O", 0.8651, 0.8452, 0.8996], ["Zr", 0.4714, 0.7618, 0.7], ["Ba", 0.2662, 0.4779, 0.7455], ["O", 0.8721, 0.875, 0.3897], ["O", 0.7563, 0.9227, 0.9668], ["O", 0.3878, 0.8759, 0.9857], ["O", 0.7317, 0.124, 0.9001], ["O", 0.6073, 0.8056, 0.7379], ["Zr", 0.6115, 0.3804, 0.5709], ["Ba", 0.7189, 0.7004, 0.6435], ["Ba", 0.9331, 0.0383, 0.9287], ["O", 0.2257, 0.0114, 0.9529], ["O", 0.9825, 0.4391, 0.4139], ["Ba", 0.4478, 0.6266, 0.908], ["O", 0.3207, 0.0045, 0.7342], ["O", 0.1187, 0.6241, 0.3914], ["O", 0.3713, 0.3641, 0.3942], ["O", 0.6897, 0.2536, 0.6041], ["O", 0.0404, 0.9244, 0.7332], ["O", 0.3744, 0.0966, 0.884], ["Ba", 0.8412, 0.7525, 0.7599], ["O", 0.8133, 0.9831, 0.6512], ["Ba", 0.266, 0.1626, 0.5706], ["Ba", 0.087, 0.5563, 0.6151], ["Ba", 0.2629, 0.275, 0.9344], ["O", 0.8766, 0.3889, 0.9889], ["Zr", 0.7579, 0.7388, 0.936], ["O", 0.4004, 0.0445, 0.6141], ["O", 0.4756, 0.144, 0.6919], ["Zr", 0.4119, 0.1737, 0.7477], ["O", 0.6341, 0.783, 0.8934], ["O", 0.3593, 0.5261, 0.8081], ["O", 0.0277, 0.0689, 0.583], ["O", 0.5197, 0.111, 0.7868], ["O", 0.29, 0.8341, 0.6811], ["Ba", 0.0166, 0.9668, 0.8091], ["Ba", 0.7603, 0.508, 0.4456], ["O", 0.303, 0.811, 0.8813], ["Zr", 0.9638, 0.9241, 0.5555], ["Ba", 0.8418, 0.5902, 0.5487], ["Ba", 0.692, 0.0241, 0.7083], ["O", 0.8112, 0.5217, 0.7302], ["O", 0.8071, 0.609, 0.8917], ["Ba", 0.0949, 0.1625, 0.7257], ["O", 0.6548, 0.541, 0.5944], ["O", 0.7048, 0.643, 0.8194], ["Ba", 0.7016, 0.3219, 0.9307], ["O", 0.1862, 0.2256, 0.4143], ["O", 0.1022, 0.0524, 0.8722], ["Zr", 0.2486, 0.9779, 0.8949], ["O", 0.4847, 0.2613, 0.9584], ["O", 0.1198, 0.6198, 0.9881], ["O", 0.9387, 0.7393, 0.9617], ["O", 0.0164, 0.4023, 0.7543], ["Ba", 0.568, 0.5528, 0.7661], ["O", 0.8053, 0.2626, 0.4162], ["O", 0.7405, 0.5607, 0.9639], ["Ba", 0.4514, 0.2787, 0.4836], ["Ba", 0.5608, 0.9953, 0.922], ["Zr", 0.2049, 0.833, 0.7374], ["Ba", 0.8896, 0.2289, 0.5372], ["Ba", 0.6355, 0.0216, 0.6025], ["O", 0.2946, 0.4944, 0.9584], ["Ba", 0.0073, 0.5043, 0.92], ["O", 0.0017, 0.2498, 0.4775], ["O", 0.9761, 0.3943, 0.5837], ["O", 0.0324, 0.2515, 0.957], ["Zr", 0.7907, 0.7798, 0.8523], ["Zr", 0.7431, 0.486, 0.85], ["O", 0.625, 0.1263, 0.393], ["Ba", 0.0662, 0.2918, 0.8314], ["O", 0.2159, 0.8534, 0.7928], ["O", 0.5663, 0.7378, 0.9633], ["O", 0.4442, 0.3356, 0.5553], ["O", 0.0342, 0.9136, 0.5054], ["Ba", 0.1843, 0.6608, 0.8332], ["O", 0.7035, 0.3799, 0.5235], ["O", 0.5369, 0.6033, 0.6835], ["Ba", 0.8311, 0.882, 0.4683], ["O", 0.4712, 0.3505, 0.738], ["O", 0.2697, 0.784, 0.4215], ["Zr", 0.9973, 0.2496, 0.4264]]}, "definitions": "The barrier for holes is the channel's valence edge less the insulator's, and that for electrons is the insulator's conduction edge less the channel's. By our own rule, the glass's valence edge passes over one filled level for every 20 anions, which in oxides usually puts it 0.2 to 0.7 eV under the highest, and with nitrogen can put it further. Its conduction edge passes over up to as many empty levels that are spread over fewer than ten atoms.", "run_times": ["r²SCAN and HSE06 on the channel's crystal in our DFT code (8 atoms): 26 s on 16 vCPUs (Intel Xeon).", "melt, quench and vibrations of the glass with PET-MAD, 6 runs (92 atoms): 1,248 to 2,220 s each on 4 vCPUs (AMD EPYC, Intel Xeon).", "r²SCAN relaxation of the glass in our DFT code, 6 runs (92 atoms): 288 to 543 s each on 16 vCPUs (AMD EPYC, Intel Xeon).", "levels of the glass in our DFT code, once with HSE06 and twice with dielectric-dependent PBE0, 6 runs (92 atoms): 293 to 688 s each on 16 vCPUs (AMD EPYC, Intel Xeon).", "melt and quench of the insulator on the channel with PET-MAD, 10 runs (205 atoms): 508 to 1,392 s each on 16 vCPUs (AMD EPYC, Intel Xeon).", "r²SCAN relaxation of the stack in our DFT code, 10 runs (205 atoms): 138 to 370 s each on 16 vCPUs (AMD EPYC, Intel Xeon)."]}